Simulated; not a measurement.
{"formula": "BaMgZnGe2", "space_group": "I-4m2", "property": "relaxed structure and formation energy", "method": {"name": "r²SCAN", "program": "dft", "known_error": "On alloys and other crystals with few anions or none in our tests, it missed measured formation enthalpies by 0.05 eV per atom and volumes by 1.5% on average. Its competing phases and elements may have used any of our builds. Put on one zero, their energies agreed within 0.13 meV per atom in nine of ten, but about one magnetic run in fifty ended in another state."}, "notes": ["A learned potential took the relaxation's first steps, and DFT finished it. No distortion of lower symmetry was looked for, except any that an order of spins or orbitals brings, so the crystal may be unstable against one.", "The hull is built from a list of measured and predicted phases of these elements, in the same method. Most of those were relaxed by a learned potential and then loosely by DFT, which in a few left the potential's cell as it was.", "The states at the Fermi level are averaged over about 0.1 eV.", "Our list of phases has no other structure of this formula, so none was compared."], "values": {"formation_energy_eV_per_atom": -0.494, "energy_above_hull_meV_per_atom": 7, "cohesive_energy_eV_per_atom": 3.09, "band_gap_eV": 0.0, "states_at_fermi_level_per_eV_per_atom": 0.16, "unenhanced_sommerfeld_coefficient_mJ_per_K2_per_mol_of_atoms": 0.39, "density_g_per_cm3": 5.36, "volume_Å3_per_atom": 23.07, "magnetic_order": "none", "dimensions_of_bonding": 3, "is_polar": false, "nearest_neighbours_Å": {"Ge–Ge": 2.61, "Mg–Ge": 2.71, "Zn–Ge": 2.71, "Ba–Ge": 3.49}, "neighbours": {"Ba": "8 Ge at 3.49 Å, 4 Mg at 3.58 Å and 4 Zn at 3.58 Å", "Mg": "4 Ge at 2.71 Å, 4 Zn at 3.24 Å and 4 Ba at 3.58 Å", "Zn": "4 Ge at 2.71 Å, 4 Mg at 3.24 Å and 4 Ba at 3.58 Å", "Ge": "1 Ge at 2.61 Å, 2 Mg at 2.71 Å, 2 Zn at 2.71 Å and 4 Ba at 3.49 Å"}, "lowest_mixture_of_other_formulas": [{"formula": "BaMg4Ge3", "space_group": "P4/mmm", "share_of_atoms": 0.4, "formation_energy_eV_per_atom": -0.486, "structure_is_from": "the Materials Project"}, {"formula": "BaZn2Ge2", "space_group": "I4/mmm", "share_of_atoms": 0.375, "formation_energy_eV_per_atom": -0.446, "structure_is_from": "the Materials Project"}, {"formula": "Ba3Zn2Ge4", "space_group": "C2/m", "share_of_atoms": 0.225, "formation_energy_eV_per_atom": -0.62, "structure_is_from": "Alexandria"}], "energy_above_that_mixture_meV_per_atom": 7}, "structure": {"cell": {"a": 4.576, "c": 11.016}, "sites": [["Ba", "2a", 0, 0, 0], ["Mg", "2c", 0, 0.5, 0.25], ["Zn", "2d", 0, 0.5, 0.75], ["Ge", "4e", 0, 0, 0.3814]], "relaxed_in": "r²SCAN", "before_relaxation": {"source": "a calculated one from the Alexandria database", "space_group": "I-4m2", "cell": {"a": 4.625, "c": 11.077}, "sites": [["Ba", "2a", 0, 0, 0], ["Mg", "2c", 0, 0.5, 0.25], ["Zn", "2d", 0, 0.5, 0.75], ["Ge", "4e", 0, 0, 0.3816]]}}, "notes_on_the_results": {"notes": ["The formation energy is relative to bcc Ba, hcp Mg, hcp Zn and diamond Ge.", "No moments survive from a start with parallel spins.", "Its electrons could fill whole bands, but these overlap the next by at least 0.70 eV."]}, "run_times": {"relaxation_and_ground_state": ["The learned potential PET-MAD, first guess at the structure, which DFT may not use (5 atoms): 10 s on 4 vCPUs (AMD EPYC).", "r²SCAN single point, 4 runs (5 atoms): from 7 s (75 k-points, spin-polarised) to 13 s (864 k-points) on 4 vCPUs (AMD EPYC), summing to 38 s.", "r²SCAN relaxation (5 atoms, 400 k-points, 4 steps): 13 s on 4 vCPUs (AMD EPYC).", "r²SCAN single point with band energies (5 atoms, 400 k-points, bands at 172 k-points): 24 s on 4 vCPUs (AMD EPYC).", "Together these used 5.7 vCPU-minutes."]}}